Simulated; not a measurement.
{"formula": "Ni5S4", "space_group": "I-42m", "property": "Bader charges", "method": {"name": "r²SCAN, with Bader's analysis of the density", "program": "our DFT code", "known_error": "In our tests on over 100 crystals, our DFT code's and VASP's mean charges of an element differed by 0.01 e in the median, and by about 0.3 e at most, in perchlorates, where our DFT code's match a calculation with all the electrons."}, "notes": ["Sites are numbered by element in the order of the structure's list, and are given only where an element's atoms differ by 0.05 e or more.", "A Bader charge is not an oxidation state: in a salt it's usually smaller, and in an alloy it also counts how the atoms share the space.", "Our own script averages the atoms' charges, and gives any maximum of the density on a bond between two like atoms of a non-metal or metalloid to those atoms.", "Electrons between the atoms, as in an electride, count as an atom's unless the density has a maximum there."], "caution": "The crystal's structure or ground state is in some doubt; see the notes after the results.", "values": {"mean_charges_e": {"Ni": 0.5, "S": -0.63}, "charges_of_unlike_sites_e": {"Ni1": 0.4, "Ni2": 0.52, "Ni3": 0.53}, "mean_basin_volumes_Å3": {"Ni": 11.2, "S": 18.5}}, "structure": {"cell": {"a": 4.998, "c": 10.398}, "sites": [["Ni", "2a", 0, 0, 0], ["Ni", "4c", 0, 0.5, 0], ["Ni", "4e", 0, 0, 0.2347], ["S", "8i", 0.2349, 0.2349, 0.3724]], "relaxed_in": "r²SCAN", "starting_structure": "a calculated one from the Alexandria database"}, "ground_state": {"method": "r²SCAN", "program": "our DFT code", "energy_above_hull_meV_per_atom": 62, "magnetic_order": "ferromagnetic", "kind_of_order_is_decided_in_this_method": false}, "notes_on_the_results": {"notes": ["The remaining notes are on the crystal's structure and ground state.", "The magnetic order is undecided, since the lowest states are too close to rank with confidence. DFT often gives a metal weak moments that the real one lacks, so this one's may not be real."]}, "run_times": {"this_property": ["Our DFT code, r²SCAN single point with Bader charges (9 atoms, 784 k-points, spin-polarised): 2.4 min on 4 vCPUs (AMD EPYC)."]}}